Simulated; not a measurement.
{"formula": "VMoO5", "space_group": "P4/n", "property": "an insulator's band gap by Slater's half-occupation idea, a semilocal stand-in for GW", "method": {"name": "the DFT-1/2 method, starting from the crystal as relaxed in r²SCAN+U+rVV10 (U = 1 eV on V and 2.7 eV on Mo)", "program": "VASP 6.6.1; Quantum ESPRESSO 7.5 for the free atoms' tabulated potentials", "run_in": "PBEsol-1/2", "in_general": "Ferreira, Marques and Teles's method (2008) adds to PBEsol the change in an atom's potential on losing half an electron, cut off to give the widest gap. It is self-consistent, without spin–orbit coupling. Against Tran and Blaha's measured gaps (2017), ours average 0.3 eV too wide for 32 semiconductors (at worst 1.0), and too narrow for five wide-gap oxides (0.5), seven wide-gap halides (1.0), and copper(I) oxide and halides (0.9). Quantum ESPRESSO's atomic code gives that change in the potential, and VASP the levels. Our own scripts trim the change, add it to the PAW data, choose the shells and radii, and find the band edges.", "caveats": ["The method is poor for magnets. In our tests the gaps of Fe₂O₃, MnO and NiO lay 0.6, 1.6 and 3.3 eV under the measured ones, Cr₂O₃'s wasn't widened, and CoO's and EuO's stayed closed. Both spins have the same correction here, but Doumont, Tran and Blaha (2019) did little better on the first five with one that depends on the spin. It can also err the other way: ferromagnetic GdN got a least direct gap of 1.9 eV, for a measured optical gap of 0.9 (Trodahl et al., 2007).", "Its base functional and its rule for d shells were kept here partly because the alternatives overshot measured gaps further, and this crystal may have been among those compared."]}, "notes": ["The method is poor for magnets. In our tests the gaps of Fe₂O₃, MnO and NiO lay 0.6, 1.6 and 3.3 eV under the measured ones, Cr₂O₃'s wasn't widened, and CoO's and EuO's stayed closed. Both spins have the same correction here, but Doumont, Tran and Blaha (2019) did little better on the first five with one that depends on the spin. It can also err the other way: ferromagnetic GdN got a least direct gap of 1.9 eV, for a measured optical gap of 0.9 (Trodahl et al., 2007)."], "caution": "Some of these results are doubtful; see the notes after them.", "values": {"band_gap_in_PBEsol-1/2_in_eV": 0.87, "excess_of_the_least_direct_gap_over_the_band_gap_in_PBEsol-1/2_in_eV": 0}, "structure": {"origin_choice": 2, "cell": {"a": 6.552, "c": 4.127}, "sites": [["V", "2c", 0.25, 0.25, 0.3434], ["Mo", "2a", 0.25, 0.75, 0], ["O", "2c", 0.25, 0.25, 0.7325], ["O", "8g", 0.0367, 0.6911, 0.7563]], "relaxed_in": "r²SCAN+U+rVV10 (U = 1 eV on V and 2.7 eV on Mo)", "starting_structure": "a measured one from the Crystallography Open Database"}, "notes_on_the_results": {"notes": ["Band gap in PBEsol-1/2, by VASP, on the structure and in the magnetic order that r²SCAN+U+rVV10 gave: 0.87 eV, direct, at M. It began from free atoms with the ground state's moments, so a shell that has a choice of orbitals may have filled others than the ground state's.", "In plain PBEsol, the valence top's projection on the atoms' orbitals is 80% V d. Half an electron was taken from V 3d.", "The radius was scanned on a coarser k-mesh, where plain PBEsol gives a gap of 0.60 eV. With V 3d's potential cut off at 1.26, 1.48 and 1.73 Å, the gap is 0.86, 0.87 and 0.85 eV, so 1.44 Å was taken, at the peak of a curve through those.", "With the correction, the projection is 80% V d and 12% O p at the valence top, and 55% V d, 23% O p and 20% Mo d at the conduction bottom. Both edges have much V d in them. The correction lowers all of a shell's orbitals alike, so the method is unreliable for such a gap.", "Band gap in r²SCAN+U+rVV10 itself, by our DFT code in the ground state: 1.81 eV, direct, at M.", "Moments within atomic spheres in PBEsol-1/2: V 0.60 μB (r²SCAN+U+rVV10 has 0.67)."], "on_the_method": {"caveats": ["Band gap in PBEsol-1/2, by VASP, on the structure and in the magnetic order that r²SCAN+U+rVV10 gave: 0.87 eV, direct, at M. It began from free atoms with the ground state's moments, so a shell that has a choice of orbitals may have filled others than the ground state's.", "With the correction, the projection is 80% V d and 12% O p at the valence top, and 55% V d, 23% O p and 20% Mo d at the conduction bottom. Both edges have much V d in them. The correction lowers all of a shell's orbitals alike, so the method is unreliable for such a gap."]}}, "run_times": {"this_calculation": ["VASP, PBEsol-1/2 ground state and band-edge search, with the coarser runs that choose the correction (14 atoms, 48 k-points, spin-polarised): 10 min on 16 vCPUs (Intel Xeon)."]}}